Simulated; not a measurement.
{"formula": "La2Ce3AcN6", "space_group": "C2/m", "property": "magnetic ground state among collinear orders", "method": {"name": "r²SCAN", "program": "dft", "known_error": "On compounds of Ce, Yb and the actinides in our tests, it told rightly whether a magnet has a net moment or is an antiferromagnet in 29 of 41, and gave moments to 30 of 43 that have no magnetic order."}, "notes": ["The moments are spins alone, and a site's is that within a sphere whose radius is about 0.4 of its atom's shortest bond.", "A label such as Ce1 counts that element's sites, in the structure's order.", "The values with spin–orbit coupling rest on a further run, with no atom moved and the spins started along c. All the others leave it out.", "r²SCAN leaves the 4f electron of trivalent Ce at the Fermi level, which can make an insulator a metal. A partly filled 4f shell has several states in r²SCAN, and a calculation can end in one that is up to 0.1 eV per atom above the lowest.", "r²SCAN can give a metal moments that are too large, or that the real one lacks, and can choose the wrong order.", "The moment on Ce is the spin alone, without the orbital moment, which opposes the spin and is usually larger."], "caution": "Some of these results are doubtful; see the notes after them.", "values": {"magnetic_order": "antiferromagnetic", "kind_of_order_is_decided_in_this_method": false, "net_moment_μB_per_formula_unit": 0.0, "site_moments_μB": {"Ce1": [0.39, -0.39], "Ce2": [0.5, -0.5], "N2": [0.03, -0.03]}, "with_spin_orbit": {"sizes_of_spin_moments_μB": {"Ce": {"from": 0.36, "to": 0.48}}}, "without_it_on_the_same_k_points": {"sizes_of_spin_moments_μB": {"Ce": {"from": 0.39, "to": 0.5}}}, "list_of_orders": [{"order": "the ground state's order (spins opposed in none of the Ce2–Ce2 pairs at 3.65 Å, none of the Ce1–Ce2 pairs at 3.69 Å, half of the Ce2–Ce2 pairs at 6.35 Å and none at 6.40 Å)", "energy_meV_per_magnetic_atom": -1.2}, {"order": "parallel spins", "energy_meV_per_magnetic_atom": 0}, {"order": "spins opposed in all of the Ce2–Ce2 pairs at 3.65 Å, none of the Ce1–Ce2 pairs at 3.69 Å, half of the Ce2–Ce2 pairs at 6.35 Å and none at 6.40 Å", "energy_meV_per_magnetic_atom": 3.1}]}, "structure": {"cell": {"a": 16.097, "b": 3.674, "c": 7.389, "beta": 103.64}, "sites": [["La", "4i", 0.3321, 0, 0.164], ["Ce", "2a", 0, 0, 0], ["Ce", "4i", 0.3314, 0, 0.6677], ["Ac", "2c", 0, 0, 0.5], ["N", "4i", 0.1639, 0, 0.0924], ["N", "4i", 0.1742, 0, 0.5754], ["N", "4i", 0.4961, 0, 0.7703]], "relaxed_in": "r²SCAN", "starting_structure": "a calculated one from the Alexandria database"}, "ground_state": {"method": "r²SCAN", "program": "dft", "energy_above_hull_meV_per_atom": 12}, "notes_on_the_results": {"notes": ["By their coarse meshes of k-points, the list's energies can be several meV off.", "The magnetic order is undecided, since the lowest states are too close to rank with confidence. One of them has a net moment of 1.8 μB per formula unit, and the values are for another. Spins are parallel out to 3.69 Å, and opposed in half of the Ce2–Ce2 pairs at 6.35 Å and in none of the Ce1–Ce2 pairs at 6.35 Å.", "This is the lowest state found from 14 collinear starts. The list's distances and energies, per Ce, are from rougher runs with fewer k-points, on the structure relaxed from parallel spins. With the full k-points, and relaxed only where that promised a gain, this state lies 1.9 meV per Ce below parallel spins. Relaxing this order promised next to no gain, so its structure is the one to which the parallel start relaxed. The list leaves out further states, from +4.3 up."]}}